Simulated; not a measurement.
{"formula": "Sr3WO6", "space_group": "R-3", "property": "point defect", "of": {"defect": "interstitial Sr"}, "method": {"name": "DD-RSH-CAM supercell at one k-point, with the atoms held where r²SCAN left them after a search in PBEsol, and corrected for its size", "program": "VASP 6.6.1, with our DFT code for the band gap and the permittivities, and pydefect 0.10.1 for the correction"}, "notes": ["Charges from +2 to 0 were calculated, in a supercell of 60 atoms whose images lie 9.8 Å apart. There, at one mean-value k-point, away from Γ, VASP relaxed six defect structures with PBEsol, and then, with r²SCAN, the best at each charge that the defect held. A relaxation stops, often at its first step in the second functional, once it is predicted to gain under 4 meV more in the first or 8 meV in the second, and that gain is counted. One that runs out of steps may have up to 50 meV left. The size correction (after Kumagai and Oba) uses a static permittivity of 11.9 to 13.5 by axis.", "Only its likeliest places were calculated, so a lower one may have been missed. Only the nearest neighbours are listed, so longer bonds may be left out.", "The remaining notes are on the crystal's structure and ground state.", "In a wide-gap oxide of Ti, V, Nb, Ta, Mo or W, the gap in r²SCAN is typically 0 to 15% below the measured edge of absorption, by our tests."], "caution": "Some of these results are doubtful; see the notes after them.", "structure": {"cell": {"a": 9.828, "c": 11.479}, "sites": [["Sr", "18f", 0.0403, 0.2696, 0.2061], ["W", "3a", 0, 0, 0], ["W", "3b", 0, 0, 0.5], ["O", "18f", 0.0256, 0.1707, 0.9013], ["O", "18f", 0.0259, 0.1764, 0.4071]], "relaxed_in": "r²SCAN", "starting_structure": "a calculated one from the Alexandria database"}, "values": {"host_band_gap_eV": 6.36, "stable_charges": [2, 1, 0], "further_charges_may_be_stable": true, "transition_levels": [{"charges": "+2/+1", "above_valence_band_eV": 4.54, "below_conduction_band_eV": 1.82}, {"charges": "+1/0", "above_valence_band_eV": null, "below_conduction_band_eV": null}]}, "ground_state": {"method": "r²SCAN", "program": "our DFT code", "energy_above_hull_meV_per_atom": 22, "magnetic_order": "none"}, "notes_on_the_results": {"notes": ["VASP then ran DD-RSH-CAM on two of the defect's structures and on the perfect cell, with the atoms held. Those are the states that were stable in r²SCAN or might become so, and the hybrid hasn't tested any other charge. The valence-band top is the perfect cell's highest level, moved by r²SCAN's step from its k-point to the true top, and the gap of 6.4 eV is DD-RSH-CAM's by our DFT code. These values leave out spin–orbit coupling, which narrows the ground state's gap by 0.06 eV. DD-RSH-CAM's share of exact exchange falls from 100% at short range to 28% at long range, which is the inverse of the crystal's electronic permittivity, and is half way between at 0.4 Å. Where a band edge is made of d levels whose shell isn't full, DD-RSH-CAM's gap can be far too wide: by 1 to 3 eV in the monoxides from MnO to NiO (Liu et al., 2020, J. Phys.: Condens. Matter 32, 015502). In our tests it is 0.7 eV too wide in TiO₂, whose shell is empty, and in LiCoO₂, whose cobalt has no moment, it is 6.5 eV where HSE06 gives 4.2.", "As the Fermi level rises through the gap, the defect's charge goes from +2 to +1, then 0. (+2/+1) lies 4.54 eV above the valence-band top and 1.82 eV below the conduction-band bottom. (+1/0) isn't settled: at a charge of 0, a further electron may well be held like the one before it, but this method can't show by how much. It isn't known whether the defect can turn negative.", "Counting from the valence-band top, the study from r²SCAN's energies, in HSE06's gap of 4.7 eV, has (+2/+1) at 3.42 eV; (+1/0) not settled. That puts (+2/+1) 1.32 eV below HSE06's conduction-band bottom. That study's energy at a charge of +1 isn't plain r²SCAN's, whose self-interaction tends to spread a carrier. The trapped electron's energy is taken from its orbital, as calculated in the same structure without that carrier.", "At a charge of +2, it has 6 O at 2.28 to 2.53 Å. At a charge of +1, with one unpaired electron and 82% of the atoms' spin on one W, it has 6 O at 2.32 to 2.53 Å.", "With self-interaction taken out, the study in r²SCAN traps an electron 1.32 eV from the conduction-band bottom, at a charge of +1. Methods can differ by half an eV or more on such a carrier, even on one structure.", "The remaining notes are on the crystal's structure and ground state.", "The crystal lies 22 meV per atom above another structure of this formula, one from the Materials Project in space group P1."], "on_the_method": {"known_error": "This sort of defect wasn't checked systematically, but donors' levels deeper than 0.1 eV were 0.4 eV from measured ones on average, and anion vacancies' 0.2 eV."}}, "run_times": {"this_property": ["Our DFT code, r²SCAN DFPT permittivity and Born charges with their ground state (20 atoms, 32 k-points, further k-points of its own for the field's response): 14 s on 16 vCPUs (AMD EPYC).", "Our DFT code, RPA@r²SCAN dielectric matrix at one q-point with its ground state (20 atoms, 4 k-points, 1,335 empty bands, 150 eV screening cutoff): 28 s on 16 vCPUs (Intel Xeon).", "Our DFT code, DD-RSH-CAM single point (20 atoms, 3×3×3 k-mesh): 70 s on 16 vCPUs (Intel Xeon).", "Our DFT code, DD-RSH-CAM's screened stand-in single point with band energies (20 atoms, 3×3×3 k-mesh, bands at 1 k-point): 64 s on 16 vCPUs (Intel Xeon).", "Our DFT code, r²SCAN single point (20 atoms, 32 k-points): 9 s on 4 vCPUs (Intel Xeon).", "Our DFT code, HSE06 single point with band energies (20 atoms, 3×3×3 k-mesh, bands at 1 k-point): 35 s on 16 vCPUs (AMD EPYC).", "Our DFT code, r²SCAN single point with band energies (20 atoms, 54 k-points, bands at 4 k-points): 16 s on 4 vCPUs (Intel Xeon).", "Our DFT code, r²SCAN DFPT Γ-point phonons, permittivity and Born charges with their ground state (20 atoms, 32 k-points, further k-points of its own for the field's response): 34 s on 16 vCPUs (AMD EPYC).", "pydefect, finite-size charge corrections, 14 runs: 2 to 3 s each on 4 vCPUs, summing to 30 s.", "Its runs, timed or not, include those on the perfect crystal, and the semilocal search for the defect's structures."]}}